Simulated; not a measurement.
{"formula": "V5CrFe2", "space_group": "I4/mmm", "property": "magnetic ground state among collinear orders", "method": {"name": "r²SCAN", "program": "dft", "known_error": "On metals of V to Ni other than oxides and halides in our tests, it told rightly whether a magnet has a net moment or is an antiferromagnet in 82 of 96, made strong magnets' net moments 14% too large on average, and gave moments to 13 of 22 that have no magnetic order. Its competing phases and elements may have used any of our builds. Put on one zero, their energies agreed within 0.13 meV per atom in nine of ten, but about one magnetic run in fifty ended in another state."}, "notes": ["The moments are spins alone, and a site's is that within a sphere whose radius is about 0.4 of its atom's shortest bond.", "A label such as V1 counts that element's sites, in the structure's order.", "The polarisation is averaged over about 0.1 eV.", "Moments that are too large can reverse the polarisation's sign, as they do in iron.", "In our tests r²SCAN made most magnetic metals' net moments too large, a few by over half. A weak moment can be several times too large, and even a large one may not be real."], "caution": "Some of these results are doubtful; see the notes after them.", "structure": {"cell": {"a": 4.176, "c": 11.67}, "sites": [["V", "2a", 0, 0, 0], ["V", "8g", 0, 0.5, 0.1256], ["Cr", "2b", 0, 0, 0.5], ["Fe", "4e", 0, 0, 0.2506]], "relaxed_in": "r²SCAN", "starting_structure": "a calculated one from the Alexandria database"}, "values": {"magnetic_order": "ferrimagnetic", "kind_of_order_is_decided_in_this_method": true, "net_moment_μB_per_formula_unit": 1.3, "magnetisation_T": 0.15, "site_moments_μB": {"V1": 0.99, "V2": -1.17, "Cr": 1.6, "Fe": 2.18}, "spin_polarisation_at_fermi_level_percent": 0, "list_of_orders": [{"order": "the ground state's order (spins opposed in all of the Fe–V2 pairs at 2.54 Å, none of the Cr–Fe pairs at 2.91 Å and none of the Cr–V1 pairs at 2.95 Å)", "energy_meV_per_magnetic_atom": 0}, {"order": "spins opposed in none of the Cr–Fe pairs at 2.91 Å and half of the Cr–V1 pairs at 2.95 Å (0.3 μB on only 1/5 of the V, 0.4 μB on Cr and 1.5 μB on Fe)", "energy_meV_per_magnetic_atom": 76}, {"order": "spins opposed in half of the Fe–V2 pairs at 2.54 Å, none of the Cr–Fe pairs at 2.91 Å and none of the Cr–V1 pairs at 2.95 Å (0.3 to 0.7 μB on V, 1.0 μB on Cr and 1.2 μB on Fe)", "energy_meV_per_magnetic_atom": 85}]}, "ground_state": {"method": "r²SCAN", "program": "dft", "energy_above_hull_meV_per_atom": 0}, "notes_on_the_results": {"notes": ["By their coarse meshes of k-points, the list's energies can be several meV off.", "Spins are opposed in all of the Fe–V2 pairs at 2.54 Å and in all of the Cr–V2 pairs at 2.55 Å.", "This is the lowest state found from 58 collinear starts. The list's distances and energies, per V or Cr or Fe atom, are from rougher runs with fewer k-points, on the structure relaxed from parallel spins. Some spins of a parallel start turned over by themselves, so there is no relaxed parallel state to compare with. The list leaves out further states, from +86 up."]}}